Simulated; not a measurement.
{"formula": "C8H10N4O4", "space_group": "P-1", "property": "relaxed structure and formation energy", "method": {"name": "r²SCAN+rVV10", "program": "dft", "known_error": "On molecular and organic crystals with hydrogen in our tests, none with a Hubbard U, it put 14 formation energies 0.1 eV per atom below their measured enthalpies, and made volumes 5% too small, on average. Its competing phases and elements may have used any of our builds. Put on one zero, their energies agreed within 0.13 meV per atom in nine of ten, but about one magnetic run in fifty ended in another state."}, "notes": ["The hull is built from a list of measured and predicted phases of these elements, in the same method. Most of those were relaxed by a learned potential and then loosely by DFT, which in a few left the potential's cell as it was.", "The formation energy leaves out zero-point energy, which matters with so much hydrogen, and in our tests those of compounds rich in N–H bonds lay 0.06 to 0.19 eV per atom below their measured enthalpies.", "The cohesive energy is relative to free atoms, and not to free molecules.", "An organic compound can lie far above the hull and still keep, since its bonds change only over high barriers.", "The groups are judged by their atoms' distances, and leave out bonds to metals.", "A label such as C1 counts that element's sites, in the structure's order.", "The formation energy is relative to graphite, H₂ molecules, O₂ molecules and N₂ molecules.", "Our list of phases has no other structure of this formula, so none was compared.", "In a crystal of molecules, the gap in r²SCAN+rVV10 was typically 35 to 45% narrower than by G₀W₀ in our tests."], "structure": {"cell": {"a": 8.17, "b": 8.052, "c": 8.391, "alpha": 111.45, "beta": 99.7, "gamma": 109.91}, "sites": [["C", "2i", 0.0406, 0.1986, 0.2985], ["C", "2i", 0.1095, 0.7686, 0.6362], ["C", "2i", 0.1513, 0.3926, 0.9179], ["C", "2i", 0.1614, 0.8406, 0.5161], ["C", "2i", 0.2385, 0.2842, 0.9821], ["C", "2i", 0.3199, 0.644, 0.6269], ["C", "2i", 0.372, 0.7145, 0.5054], ["C", "2i", 0.3853, 0.2468, 0.9105], ["H", "2i", 0.0155, 0.7005, 0.8876], ["H", "2i", 0.0009, 0.3114, 0.8689], ["H", "2i", 0.0982, 0.9226, 0.4737], ["H", "2i", 0.192, 0.539, 0.0294], ["H", "2i", 0.1964, 0.4139, 0.8095], ["H", "2i", 0.2793, 0.0168, 0.1734], ["H", "2i", 0.3092, 0.8872, 0.2693], ["H", "2i", 0.3858, 0.5648, 0.672], ["H", "2i", 0.4791, 0.693, 0.4516], ["H", "2i", 0.4498, 0.876, 0.0825], ["O", "2i", 0.1306, 0.129, 0.3614], ["O", "2i", 0.2957, 0.8975, 0.1544], ["O", "2i", 0.4361, 0.3085, 0.8056], ["O", "2i", 0.4492, 0.1431, 0.9693], ["N", "2i", 0.0716, 0.254, 0.1669], ["N", "2i", 0.1878, 0.6696, 0.6916], ["N", "2i", 0.2026, 0.2214, 0.0988], ["N", "2i", 0.2919, 0.8122, 0.4497]], "relaxed_in": "r²SCAN+rVV10", "before_relaxation": {"source": "a measured one from the Crystallography Open Database", "space_group": "P-1", "cell": {"a": 8.168, "b": 8.234, "c": 8.581, "alpha": 109.64, "beta": 99.71, "gamma": 110.47}, "sites": [["C", "2i", 0.0385, 0.1933, 0.2953], ["C", "2i", 0.1079, 0.7693, 0.636], ["C", "2i", 0.1545, 0.4001, 0.9294], ["C", "2i", 0.1581, 0.8371, 0.5151], ["C", "2i", 0.2369, 0.2854, 0.9862], ["C", "2i", 0.3121, 0.6412, 0.6242], ["C", "2i", 0.3629, 0.7077, 0.5023], ["C", "2i", 0.3804, 0.2471, 0.9099], ["H", "2i", 0.001, 0.708, 0.869], ["H", "2i", 0.02, 0.3253, 0.8784], ["H", "2i", 0.1009, 0.9077, 0.4806], ["H", "2i", 0.1844, 0.5188, 0.0307], ["H", "2i", 0.2048, 0.4315, 0.8419], ["H", "2i", 0.287, 0.001, 0.165], ["H", "2i", 0.31, 0.896, 0.252], ["H", "2i", 0.3711, 0.573, 0.6607], ["H", "2i", 0.458, 0.683, 0.455], ["H", "2i", 0.467, 0.877, 0.081], ["O", "2i", 0.123, 0.1181, 0.3525], ["O", "2i", 0.3014, 0.9005, 0.1554], ["O", "2i", 0.4284, 0.3084, 0.8065], ["O", "2i", 0.4437, 0.1436, 0.9667], ["N", "2i", 0.071, 0.2523, 0.1685], ["N", "2i", 0.1835, 0.6699, 0.6917], ["N", "2i", 0.2007, 0.2175, 0.0973], ["N", "2i", 0.2854, 0.8053, 0.4462]]}}, "values": {"formation_energy_eV_per_atom": -0.337, "energy_above_hull_meV_per_atom": 236, "cohesive_energy_eV_per_atom": 4.78, "band_gap_eV": 2.83, "gap_is_direct": true, "least_direct_gap_eV": 2.83, "density_g_per_cm3": 1.65, "volume_Å3_per_atom": 8.75, "magnetic_order": "none", "covalent_groups_of_non_metals_per_formula_unit": {"C8H8N4O3": 1, "H2O": 1}, "dimensions_of_bonding": 0, "is_polar": false, "nearest_neighbours_Å": {"H–O": 0.97, "H–N": 1.02, "C–H": 1.08, "C–O": 1.22, "C–N": 1.29}, "neighbours": {"C1": "1 O at 1.22 Å, 1 N at 1.36 Å and 1 C at 1.49 Å", "C2 and C5": "1 N at 1.29 to 1.33 Å and 2 C at 1.39 to 1.50 Å", "C3": "3 H at 1.09 Å and 1 C at 1.48 Å", "C4, C6 and C7": "1 H at 1.08 to 1.09 Å, 1 N at 1.33 Å and 1 C at 1.39 to 1.40 Å (N–C–C 121 to 122°)", "C8": "2 O at 1.22 and 1.31 Å (125° apart) and 1 C at 1.50 Å", "H1": "1 N at 1.02 Å, facing 1 O at 2.44 Å (N–H···O 129°)", "H2, H3, H4, H5, H8 and H9": "1 C at 1.08 to 1.09 Å", "H6": "1 O at 0.97 Å, facing 1 N at 2.20 Å (O–H···N 157°)", "H7": "1 O at 0.99 Å, facing 1 N at 1.83 Å (O–H···N 167°)", "H10": "1 O at 1.03 Å, facing 1 O at 1.52 Å (O–H···O 178°)", "O1 and O3": "1 C at 1.22 Å", "O2": "2 H at 0.97 and 0.99 Å (108° apart)", "O4": "1 H at 1.03 Å and 1 C at 1.31 Å", "N1": "1 H at 1.02 Å, 1 N at 1.35 Å and 1 C at 1.36 Å (N–N–C 118°)", "N2 and N4": "2 C at 1.33 Å (116 to 117° apart)", "N3": "1 C at 1.29 Å and 1 N at 1.35 Å (C–N–N 117°)"}, "lowest_mixture_of_other_formulas": [{"formula": "NH4CH2O2N", "space_group": "Ibam", "share_of_atoms": 0.529, "formation_energy_eV_per_atom": -0.731, "structure_is_from": "the Materials Project"}, {"formula": "C", "share_of_atoms": 0.24}, {"formula": "NH4HCO3", "space_group": "Pccn", "share_of_atoms": 0.192, "formation_energy_eV_per_atom": -0.965, "structure_is_from": "the Materials Project"}, {"formula": "N2", "space_group": "P4_2/mnm", "share_of_atoms": 0.038, "formation_energy_eV_per_atom": -0.047, "structure_is_from": "the Materials Project"}], "energy_above_that_mixture_meV_per_atom": 236}, "measured": ["Measured at 110 K: a = 8.168 Å, b = 8.234 Å, c = 8.581 Å, α = 109.64°, β = 99.71° and γ = 110.47° (Jamadar et al., Dalton transactions, 2012; COD 7019735). The relaxed volume is 5.5% smaller. In the measured cell, the relaxed fractional coordinates put every atom but H within 0.09 Å of its measured place, and every H within 0.25 Å. A measured place of H is often rough, above all where it was found with X-rays, which hardly see H and put it too near the atom that it is bonded to."], "notes_on_the_results": {"notes": ["DFT reaches this structure both by itself and after a learned potential has taken the relaxation's first steps. No distortion of lower symmetry was looked for, except any that an order of spins or orbitals brings, so the crystal may be unstable against one.", "Its volume ends 6% smaller than in the measured structure from which it began. The calculation leaves out thermal and zero-point expansion.", "The strongest bonds, judged by their lengths, form separate C₈H₈O₃N₄ and H₂O groups, and the shortest contact between those is H–O at 1.52 Å. Between atoms other than H it is O–O at 2.54 Å.", "No moments survive from a start with parallel spins.", "The band gap is direct, at the zone-boundary point k = (0, 0, 0.5). The valence bands are as high at a point near k = (−0.47, 0.27, 0.33), to within 0.01 eV. The conduction bands are as low at a point near k = (0.09, 0.07, −0.53), to within 0.01 eV. Here k is in the reciprocal axes of the conventional cell."]}, "run_times": {"relaxation_and_ground_state": ["The learned potential PET-MAD, first guess at the structure, which DFT may not use (52 atoms): 42 s on 4 vCPUs (AMD EPYC).", "r²SCAN+rVV10 single point, 2 runs (52 atoms, 3×3×3 k-mesh, spin-polarised): 17 to 19 s each on 16 vCPUs.", "r²SCAN+rVV10 relaxation, 5 runs (52 atoms): from 8 s (3×3×3 k-mesh, 2 steps) to 36 s (3×3×3 k-mesh, 18 steps) on 16 vCPUs (AMD EPYC), summing to 1.9 min.", "r²SCAN+rVV10 single point with band energies, 3 runs (52 atoms, 3×3×3 k-mesh): from 13 s (bands at 15 k-points) to 23 s (bands at 62 k-points) on 16 vCPUs, summing to 50 s.", "Together these used 56 vCPU-minutes."]}}